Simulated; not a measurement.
{"material": "amorphous Ti₀.₆Al₀.₄O₁.₈ on Si", "family": "amorphous insulators on silicon, germanium and other cubic channels", "design": {"channel": "Si", "host": "Ti", "guest": "Al", "share": 0.4, "nitrogen": 0}, "what": "one periodic stack of amorphous Ti₀.₆Al₀.₄O₁.₈ and Si(001), with two interfaces", "formula": "Al18Ti27O97Si88", "method": "A stack is periodic, with two abrupt interfaces on Si(001), and has no native oxide, interlayer, hydrogen or fixed charge. The insulator has just enough extra anions to take the electrons of the faces' cut bonds. The insulator was melted and quenched between the faces by the learned potential PET-MAD, with every mass set to 25 u, under restraints that keep the channel whole, its back bonds free of anions, the anions apart and the film unpolarised. Then r²SCAN relaxed it for up to about eight steps at one k-point, with the channel's inner planes held, and lined up the two sides by the potentials at their atoms. The insulator's edges are medians over 6 cells of the glass alone, which PET-MAD quenched and r²SCAN relaxed. They are from PBE0 with 1/ε∞ of exact exchange, in one snapshot of PET-MAD's zero-point and 300 K vibrations. The channel's edges are HSE06's at r²SCAN's lattice, with the valence edge raised as spin–orbit coupling raises r²SCAN's. The code is our DFT code, but for the channel's lattice and spin–orbit shift and the glass's ε∞, which are VASP's.", "check_against_measurements": {"summary": "This method failed its check, against internal photoemission from one group on 12 channels and photoemission from seven groups on silicon. Between channels, a change in the insulator's conduction edge over the channel's valence edge was 0.68 eV off (root mean square), where 0.5 was allowed and predicting no change gives 0.70. A change of insulator was 0.69 eV off for electrons, against 0.64, and 0.87 for holes, against 0.92. Without silica, both were about twice as far off as predicting no change. Against internal photoemission, the conduction edges of insulators other than silica lay 0.5 eV too low on silicon, on average, and 0.5 eV too high on germanium. Barriers for holes were 0.7 eV too high on average, and Al₂O₃'s and HfO₂'s on silicon 0.9 to 2.3 eV too high. Nine of the alloy channels weren't compared, SiGe among them. The channel's gap, which the barrier for electrons subtracts, is unchecked, as are the density, the permittivity and the bonds.", "properties": {}}, "caveats": ["The potential feels no long-range field, and it sets where the ions near the interface end up, and so the interface's dipole. Melting eight pairs again in r²SCAN moved their mean barriers by up to 0.7 eV, and the standard errors leave that out.", "A stack has a gap if r²SCAN gives it over 0.3 eV at its one k-point. The others are averaged in, and the mean is unsound if they are the majority.", "By our own rule, a cell is partly crystallised if its cations' strongest Bragg peak is over half a perfect crystal's. Glassy ones have 0.15 to 0.4 of it, and some lie between.", "The hybrid's gaps of these glasses can miss those of real films by about 2 eV either way. Silica's is 9.9 eV against a measured 8.9 (Afanas'ev and Stesmans, 2000)."], "against_photoemission": "This very pair wasn't compared. In the check's TiO₂ on Si, the barrier for holes is 1.13 eV above one group's measured value. This design may miss by another amount.", "this_stack": {"electron_barrier_ev": null, "hole_barrier_ev": null, "r2scan_gap_at_one_k_point_ev": 0.026}, "mean_of_all_stacks": {"electron_barrier_ev": null, "hole_barrier_ev": null, "percent_with_a_gap": 20.0}, "partly_crystallised": false, "strongest_bragg_peak_of_the_cations": 0.188, "mean_atom_of_the_channel_faces": {"bonds_to_insulator_anions": 2.0, "bonds_to_insulator_cations": 0.0, "bonds_along_the_face": 0.0, "share_with_under_four_bonds": 0.0}, "largest_force_left_ev_angstrom": 0.103, "quench_ps": 13.8, "structure_from_learned_potential": {"lattice_angstrom": [[10.88, 0.0, 0.0], [0.0, 10.88, 0.0], [0.0, 0.0, 31.362]], "sites_fractional": [["Si", 0.974, 0.9857, 0.4344], ["Si", 0.2727, 0.2725, 0.4384], ["Si", 0.9844, 0.4796, 0.4426], ["Si", 0.2705, 0.7756, 0.4297], ["Si", 0.4766, 0.9784, 0.4379], ["Si", 0.7704, 0.2746, 0.4371], ["Si", 0.478, 0.4809, 0.4375], ["Si", 0.7748, 0.774, 0.4358], ["Si", 0.1269, 0.3774, 0.3947], ["Si", 0.3761, 0.1267, 0.3937], ["Si", 0.1227, 0.8834, 0.3903], ["Si", 0.378, 0.6249, 0.3909], ["Si", 0.6255, 0.3784, 0.3933], ["Si", 0.8708, 0.1298, 0.3912], ["Si", 0.6242, 0.8763, 0.3931], ["Si", 0.8817, 0.6252, 0.3949], ["Si", 0.0028, 0.2516, 0.3488], ["Si", 0.251, 0.0059, 0.3477], ["Si", 0.0022, 0.7492, 0.3483], ["Si", 0.2482, 0.5011, 0.3484], ["Si", 0.5024, 0.2501, 0.3489], ["Si", 0.7473, 0.0019, 0.348], ["Si", 0.5039, 0.7497, 0.3478], ["Si", 0.7515, 0.5036, 0.3494], ["Si", 0.125, 0.125, 0.3035], ["Si", 0.375, 0.375, 0.3035], ["Si", 0.125, 0.625, 0.3035], ["Si", 0.375, 0.875, 0.3035], ["Si", 0.625, 0.125, 0.3035], ["Si", 0.875, 0.375, 0.3035], ["Si", 0.625, 0.625, 0.3035], ["Si", 0.875, 0.875, 0.3035], ["Si", 0.0, 0.0, 0.2602], ["Si", 0.25, 0.25, 0.2602], ["Si", 0.0, 0.5, 0.2602], ["Si", 0.25, 0.75, 0.2602], ["Si", 0.5, 0.0, 0.2602], ["Si", 0.75, 0.25, 0.2602], ["Si", 0.5, 0.5, 0.2602], ["Si", 0.75, 0.75, 0.2602], ["Si", 0.125, 0.375, 0.2168], ["Si", 0.375, 0.125, 0.2168], ["Si", 0.125, 0.875, 0.2168], ["Si", 0.375, 0.625, 0.2168], ["Si", 0.625, 0.375, 0.2168], ["Si", 0.875, 0.125, 0.2168], ["Si", 0.625, 0.875, 0.2168], ["Si", 0.875, 0.625, 0.2168], ["Si", 0.0, 0.25, 0.1735], ["Si", 0.25, 0.0, 0.1735], ["Si", 0.0, 0.75, 0.1735], ["Si", 0.25, 0.5, 0.1735], ["Si", 0.5, 0.25, 0.1735], ["Si", 0.75, 0.0, 0.1735], ["Si", 0.5, 0.75, 0.1735], ["Si", 0.75, 0.5, 0.1735], ["Si", 0.125, 0.125, 0.1301], ["Si", 0.375, 0.375, 0.1301], ["Si", 0.125, 0.625, 0.1301], ["Si", 0.375, 0.875, 0.1301], ["Si", 0.625, 0.125, 0.1301], ["Si", 0.875, 0.375, 0.1301], ["Si", 0.625, 0.625, 0.1301], ["Si", 0.875, 0.875, 0.1301], ["Si", 0.0004, 0.9983, 0.0894], ["Si", 0.2474, 0.2527, 0.0884], ["Si", 0.997, 0.5023, 0.0858], ["Si", 0.2513, 0.7502, 0.0853], ["Si", 0.4989, 0.0004, 0.0854], ["Si", 0.7466, 0.2538, 0.086], ["Si", 0.5004, 0.5002, 0.0859], ["Si", 0.7475, 0.7534, 0.0866], ["Si", 0.1261, 0.3774, 0.0445], ["Si", 0.3657, 0.1256, 0.0452], ["Si", 0.1183, 0.8747, 0.0446], ["Si", 0.3819, 0.6299, 0.0414], ["Si", 0.6183, 0.3717, 0.0402], ["Si", 0.8802, 0.127, 0.0482], ["Si", 0.6299, 0.8818, 0.0413], ["Si", 0.8688, 0.6271, 0.0426], ["Si", 0.0144, 0.2338, 0.0037], ["Si", 0.2164, 0.024, 0.0031], ["Si", 0.974, 0.7733, 0.0004], ["Si", 0.2711, 0.4819, 0.0021], ["Si", 0.4656, 0.2625, 0.9991], ["Si", 0.7816, 0.9937, 0.0015], ["Si", 0.5256, 0.7406, 0.9973], ["Si", 0.7217, 0.5236, 0.9998], ["Ti", 0.1823, 0.683, 0.5251], ["Ti", 0.1439, 0.9506, 0.7758], ["O", 0.7639, 0.4766, 0.9523], ["O", 0.6403, 0.9666, 0.8918], ["Al", 0.4219, 0.0716, 0.7672], ["Ti", 0.0972, 0.9418, 0.5804], ["O", 0.7094, 0.8788, 0.6172], ["O", 0.428, 0.4286, 0.7659], ["O", 0.0852, 0.4724, 0.6722], ["Ti", 0.9254, 0.1191, 0.8215], ["O", 0.231, 0.4261, 0.8187], ["O", 0.3752, 0.3779, 0.4519], ["O", 0.6198, 0.5309, 0.7091], ["O", 0.2007, 0.7048, 0.4686], ["O", 0.558, 0.3657, 0.8249], ["O", 0.842, 0.4034, 0.6824], ["Ti", 0.6728, 0.5913, 0.906], ["Ti", 0.5388, 0.8178, 0.603], ["O", 0.0838, 0.6129, 0.5694], ["O", 0.8388, 0.1018, 0.6198], ["O", 0.5662, 0.1934, 0.5541], ["O", 0.9761, 0.0352, 0.7739], ["O", 0.5774, 0.603, 0.7999], ["Ti", 0.4708, 0.6752, 0.8356], ["Al", 0.2497, 0.4663, 0.6848], ["O", 0.7249, 0.7154, 0.4802], ["Al", 0.2937, 0.6986, 0.6606], ["Ti", 0.6775, 0.1459, 0.7566], ["O", 0.6009, 0.2857, 0.7413], ["O", 0.332, 0.9411, 0.7799], ["O", 0.3727, 0.3775, 0.9896], ["O", 0.6239, 0.1676, 0.6567], ["O", 0.6122, 0.9912, 0.7213], ["Ti", 0.035, 0.4286, 0.5446], ["Ti", 0.5457, 0.2506, 0.6042], ["O", 0.4806, 0.8106, 0.9553], ["O", 0.4171, 0.1281, 0.7142], ["O", 0.3462, 0.2081, 0.7857], ["O", 0.2336, 0.3367, 0.7192], ["O", 0.0293, 0.5249, 0.8088], ["O", 0.3747, 0.2796, 0.8741], ["Ti", 0.7956, 0.2131, 0.6559], ["Ti", 0.7847, 0.564, 0.6887], ["Ti", 0.0512, 0.5915, 0.6265], ["Ti", 0.0933, 0.5941, 0.9228], ["O", 0.7628, 0.4315, 0.7931], ["O", 0.261, 0.5478, 0.6315], ["O", 0.2886, 0.6094, 0.7109], ["O", 0.5309, 0.0328, 0.4809], ["Al", 0.7747, 0.4589, 0.5935], ["O", 0.8784, 0.8764, 0.4487], ["O", 0.1702, 0.9785, 0.8348], ["Al", 0.524, 0.059, 0.6782], ["Ti", 0.693, 0.869, 0.8496], ["O", 0.4567, 0.683, 0.6423], ["O", 0.471, 0.9328, 0.6508], ["O", 0.1743, 0.8344, 0.5453], ["Ti", 0.6407, 0.6186, 0.5168], ["O", 0.7399, 0.0114, 0.5365], ["O", 0.5194, 0.8331, 0.8372], ["O", 0.1977, 0.3912, 0.5629], ["O", 0.3721, 0.8726, 0.4493], ["Ti", 0.3196, 0.7499, 0.7468], ["O", 0.1334, 0.7393, 0.6475], ["O", 0.806, 0.1231, 0.7154], ["O", 0.9638, 0.9187, 0.681], ["O", 0.9356, 0.2941, 0.9667], ["O", 0.7222, 0.8577, 0.789], ["Ti", 0.3937, 0.3029, 0.7261], ["Al", 0.0871, 0.1613, 0.5081], ["O", 0.0222, 0.0494, 0.4768], ["O", 0.6872, 0.5515, 0.6321], ["O", 0.2859, 0.8333, 0.6954], ["O", 0.8741, 0.3789, 0.4502], ["Al", 0.6404, 0.1098, 0.5114], ["O", 0.1164, 0.1299, 0.9886], ["O", 0.9857, 0.2047, 0.6799], ["Al", 0.9682, 0.0685, 0.7129], ["O", 0.9956, 0.369, 0.7533], ["O", 0.4938, 0.1934, 0.9552], ["O", 0.62, 0.2028, 0.8807], ["O", 0.1103, 0.0831, 0.5567], ["O", 0.7175, 0.3187, 0.6122], ["O", 0.5179, 0.5965, 0.8864], ["O", 0.5815, 0.7099, 0.5618], ["Al", 0.1406, 0.898, 0.6766], ["O", 0.7553, 0.072, 0.9582], ["O", 0.036, 0.5172, 0.4914], ["O", 0.7124, 0.2175, 0.479], ["Al", 0.9957, 0.3554, 0.6972], ["Ti", 0.5304, 0.5293, 0.6527], ["Al", 0.8015, 0.9824, 0.5837], ["Ti", 0.7116, 0.3256, 0.8443], ["O", 0.9888, 0.4776, 0.9091], ["O", 0.022, 0.7155, 0.9564], ["O", 0.5314, 0.5388, 0.4817], ["O", 0.4272, 0.9051, 0.5755], ["O", 0.863, 0.5993, 0.7368], ["O", 0.8372, 0.2508, 0.8865], ["O", 0.3999, 0.0296, 0.8907], ["O", 0.4113, 0.1552, 0.6223], ["Ti", 0.3804, 0.3349, 0.8215], ["Ti", 0.3231, 0.4839, 0.5794], ["O", 0.7825, 0.1953, 0.8036], ["O", 0.2046, 0.9683, 0.6281], ["O", 0.2127, 0.537, 0.9593], ["O", 0.1473, 0.7916, 0.7672], ["O", 0.0399, 0.2361, 0.8279], ["Ti", 0.642, 0.8349, 0.7397], ["Ti", 0.7465, 0.0961, 0.9009], ["O", 0.9389, 0.4586, 0.5962], ["O", 0.2132, 0.2212, 0.4816], ["O", 0.626, 0.6327, 0.9782], ["O", 0.8739, 0.8806, 0.9888], ["Al", 0.875, 0.3752, 0.9232], ["Al", 0.4691, 0.1766, 0.9007], ["Ti", 0.3294, 0.9348, 0.8459], ["O", 0.3254, 0.6139, 0.5449], ["O", 0.2717, 0.956, 0.9626], ["Al", 0.9031, 0.494, 0.7749], ["O", 0.318, 0.6625, 0.8052], ["O", 0.7317, 0.7294, 0.8807], ["O", 0.1584, 0.6414, 0.8741], ["O", 0.8451, 0.007, 0.8596], ["Al", 0.1782, 0.5861, 0.8238], ["O", 0.4185, 0.4147, 0.6795], ["O", 0.7413, 0.4645, 0.8764], ["Al", 0.0884, 0.3653, 0.8006], ["Ti", 0.8468, 0.8238, 0.6518], ["O", 0.9372, 0.8909, 0.595], ["O", 0.4787, 0.4256, 0.6009], ["Al", 0.3765, 0.8984, 0.9275], ["O", 0.3212, 0.8137, 0.8826], ["Al", 0.3632, 0.0036, 0.6148], ["O", 0.4864, 0.7699, 0.7451], ["O", 0.1339, 0.0144, 0.7187], ["O", 0.7385, 0.7707, 0.6943], ["Ti", 0.5996, 0.4596, 0.7687], ["O", 0.5615, 0.0805, 0.7936], ["O", 0.739, 0.5115, 0.543], ["O", 0.9021, 0.6611, 0.6478], ["O", 0.9941, 0.2843, 0.5271]]}, "structure_after_r2scan": {"lattice_angstrom": [[10.88, 0.0, 0.0], [0.0, 10.88, 0.0], [0.0, 0.0, 31.362]], "sites_fractional": [["Si", 0.9745, 0.9795, 0.4309], ["Si", 0.2733, 0.2672, 0.4365], ["Si", 0.9851, 0.4745, 0.4413], ["Si", 0.2703, 0.7683, 0.4272], ["Si", 0.4735, 0.9726, 0.4349], ["Si", 0.7703, 0.2709, 0.436], ["Si", 0.4783, 0.4758, 0.4342], ["Si", 0.7743, 0.7685, 0.4347], ["Si", 0.1267, 0.3736, 0.3941], ["Si", 0.3751, 0.1228, 0.3919], ["Si", 0.1227, 0.8775, 0.3884], ["Si", 0.3795, 0.6211, 0.3888], ["Si", 0.6268, 0.3743, 0.3917], ["Si", 0.8706, 0.1272, 0.3901], ["Si", 0.6239, 0.8715, 0.3924], ["Si", 0.8824, 0.6214, 0.3944], ["Si", 0.0015, 0.2503, 0.3483], ["Si", 0.2497, 0.0033, 0.3469], ["Si", 0.0002, 0.7464, 0.3474], ["Si", 0.2468, 0.4988, 0.3478], ["Si", 0.5013, 0.248, 0.3481], ["Si", 0.746, 0.9999, 0.3477], ["Si", 0.5034, 0.7487, 0.3468], ["Si", 0.7515, 0.5017, 0.3488], ["Si", 0.125, 0.125, 0.3035], ["Si", 0.375, 0.375, 0.3035], ["Si", 0.125, 0.625, 0.3035], ["Si", 0.375, 0.875, 0.3035], ["Si", 0.625, 0.125, 0.3035], ["Si", 0.875, 0.375, 0.3035], ["Si", 0.625, 0.625, 0.3035], ["Si", 0.875, 0.875, 0.3035], ["Si", 0.0, 0.0, 0.2602], ["Si", 0.25, 0.25, 0.2602], ["Si", 0.0, 0.5, 0.2602], ["Si", 0.25, 0.75, 0.2602], ["Si", 0.5, 0.0, 0.2602], ["Si", 0.75, 0.25, 0.2602], ["Si", 0.5, 0.5, 0.2602], ["Si", 0.75, 0.75, 0.2602], ["Si", 0.125, 0.375, 0.2168], ["Si", 0.375, 0.125, 0.2168], ["Si", 0.125, 0.875, 0.2168], ["Si", 0.375, 0.625, 0.2168], ["Si", 0.625, 0.375, 0.2168], ["Si", 0.875, 0.125, 0.2168], ["Si", 0.625, 0.875, 0.2168], ["Si", 0.875, 0.625, 0.2168], ["Si", 0.0, 0.25, 0.1735], ["Si", 0.25, 0.0, 0.1735], ["Si", 0.0, 0.75, 0.1735], ["Si", 0.25, 0.5, 0.1735], ["Si", 0.5, 0.25, 0.1735], ["Si", 0.75, 0.0, 0.1735], ["Si", 0.5, 0.75, 0.1735], ["Si", 0.75, 0.5, 0.1735], ["Si", 0.125, 0.125, 0.1301], ["Si", 0.375, 0.375, 0.1301], ["Si", 0.125, 0.625, 0.1301], ["Si", 0.375, 0.875, 0.1301], ["Si", 0.625, 0.125, 0.1301], ["Si", 0.875, 0.375, 0.1301], ["Si", 0.625, 0.625, 0.1301], ["Si", 0.875, 0.875, 0.1301], ["Si", 0.9994, 0.9983, 0.0887], ["Si", 0.2489, 0.2515, 0.0887], ["Si", 0.9971, 0.5021, 0.0855], ["Si", 0.2509, 0.7499, 0.0852], ["Si", 0.4999, 0.9994, 0.085], ["Si", 0.7473, 0.2523, 0.0858], ["Si", 0.4992, 0.5008, 0.0857], ["Si", 0.7481, 0.7527, 0.0853], ["Si", 0.127, 0.3756, 0.0449], ["Si", 0.367, 0.1249, 0.0448], ["Si", 0.1195, 0.8749, 0.044], ["Si", 0.3773, 0.6269, 0.0402], ["Si", 0.6172, 0.3708, 0.0404], ["Si", 0.8769, 0.1243, 0.0461], ["Si", 0.6281, 0.8801, 0.0388], ["Si", 0.8702, 0.6262, 0.0404], ["Si", 0.0176, 0.2315, 0.0047], ["Si", 0.2174, 0.0254, 0.0029], ["Si", 0.9787, 0.7733, 0.999], ["Si", 0.2711, 0.4746, 0.0008], ["Si", 0.4674, 0.261, 0.999], ["Si", 0.7829, 0.9879, 0.9985], ["Si", 0.5196, 0.7371, 0.996], ["Si", 0.7181, 0.5217, 0.9994], ["Ti", 0.1635, 0.6463, 0.518], ["Ti", 0.1501, 0.9489, 0.7702], ["O", 0.7553, 0.4714, 0.9513], ["O", 0.6998, 0.9633, 0.87], ["Al", 0.4414, 0.0452, 0.7596], ["Ti", 0.0904, 0.9157, 0.5745], ["O", 0.7023, 0.8497, 0.6108], ["O", 0.43, 0.4173, 0.7659], ["O", 0.0761, 0.4414, 0.6703], ["Ti", 0.9559, 0.1201, 0.8182], ["O", 0.2426, 0.4086, 0.8181], ["O", 0.3756, 0.3736, 0.4483], ["O", 0.6068, 0.5109, 0.7075], ["O", 0.2023, 0.6876, 0.4643], ["O", 0.5598, 0.3462, 0.8225], ["O", 0.8217, 0.3838, 0.6767], ["Ti", 0.6444, 0.5827, 0.9074], ["Ti", 0.5276, 0.7889, 0.6013], ["O", 0.0761, 0.5841, 0.5694], ["O", 0.8181, 0.0739, 0.6183], ["O", 0.5506, 0.1808, 0.5501], ["O", 0.9797, 0.0203, 0.7699], ["O", 0.5729, 0.5902, 0.8003], ["Ti", 0.4572, 0.6531, 0.8337], ["Al", 0.2347, 0.4468, 0.6883], ["O", 0.7293, 0.7084, 0.4798], ["Al", 0.2817, 0.6763, 0.6591], ["Ti", 0.6863, 0.1359, 0.7602], ["O", 0.5969, 0.2683, 0.7412], ["O", 0.3375, 0.9252, 0.7742], ["O", 0.3735, 0.3729, 0.986], ["O", 0.6108, 0.156, 0.6563], ["O", 0.5684, 0.9765, 0.7207], ["Ti", 0.0241, 0.4066, 0.5453], ["Ti", 0.5364, 0.2318, 0.6013], ["O", 0.4738, 0.7979, 0.9517], ["O", 0.3989, 0.1213, 0.7103], ["O", 0.3654, 0.1868, 0.7846], ["O", 0.2203, 0.3382, 0.7324], ["O", 0.0495, 0.5096, 0.7953], ["O", 0.384, 0.2578, 0.8751], ["Ti", 0.7804, 0.1903, 0.653], ["Ti", 0.7695, 0.5491, 0.6861], ["Ti", 0.0439, 0.5681, 0.6256], ["Ti", 0.0954, 0.5946, 0.9223], ["O", 0.7659, 0.4198, 0.7944], ["O", 0.2472, 0.527, 0.6315], ["O", 0.2742, 0.5939, 0.7099], ["O", 0.5267, 0.0295, 0.4776], ["Al", 0.7627, 0.4378, 0.5918], ["O", 0.8765, 0.8734, 0.4458], ["O", 0.1796, 0.9923, 0.8274], ["Al", 0.4988, 0.0505, 0.6722], ["Ti", 0.665, 0.8367, 0.8396], ["O", 0.4433, 0.6591, 0.6392], ["O", 0.4689, 0.91, 0.6468], ["O", 0.1483, 0.7997, 0.539], ["Ti", 0.6433, 0.6047, 0.5143], ["O", 0.7338, 0.0029, 0.5328], ["O", 0.4941, 0.8203, 0.8346], ["O", 0.1825, 0.3619, 0.5655], ["O", 0.3684, 0.8679, 0.4466], ["Ti", 0.31, 0.7368, 0.7448], ["O", 0.1207, 0.7176, 0.6462], ["O", 0.7921, 0.0888, 0.7149], ["O", 0.9549, 0.8973, 0.6775], ["O", 0.9419, 0.294, 0.9669], ["O", 0.7093, 0.8302, 0.7819], ["Ti", 0.3935, 0.2872, 0.7299], ["Al", 0.0932, 0.1475, 0.5056], ["O", 0.0291, 0.0415, 0.4724], ["O", 0.6687, 0.5269, 0.6292], ["O", 0.2779, 0.8148, 0.6917], ["O", 0.8736, 0.3761, 0.4493], ["Al", 0.6358, 0.1036, 0.5083], ["O", 0.1177, 0.1298, 0.9873], ["O", 0.9627, 0.1825, 0.6764], ["Al", 0.9577, 0.0454, 0.7102], ["O", 0.9787, 0.3472, 0.7471], ["O", 0.5054, 0.19, 0.956], ["O", 0.6349, 0.1891, 0.8796], ["O", 0.1159, 0.0585, 0.5519], ["O", 0.707, 0.293, 0.6067], ["O", 0.4875, 0.5797, 0.8852], ["O", 0.5724, 0.6854, 0.5588], ["Al", 0.1312, 0.8774, 0.6727], ["O", 0.7579, 0.0583, 0.9526], ["O", 0.0382, 0.5106, 0.4914], ["O", 0.7096, 0.214, 0.4776], ["Al", 0.971, 0.3352, 0.6921], ["Ti", 0.5155, 0.5035, 0.6527], ["Al", 0.791, 0.9593, 0.5794], ["Ti", 0.7176, 0.3208, 0.8465], ["O", 0.9759, 0.4926, 0.9092], ["O", 0.0363, 0.7232, 0.9548], ["O", 0.5338, 0.5326, 0.4782], ["O", 0.4136, 0.8707, 0.572], ["O", 0.8519, 0.5746, 0.7335], ["O", 0.8405, 0.2714, 0.8872], ["O", 0.4226, 0.0151, 0.89], ["O", 0.4089, 0.1219, 0.6213], ["Ti", 0.3858, 0.3134, 0.8233], ["Ti", 0.3058, 0.4604, 0.5794], ["O", 0.7951, 0.181, 0.805], ["O", 0.1971, 0.9389, 0.6227], ["O", 0.2091, 0.5251, 0.9574], ["O", 0.1455, 0.7891, 0.7639], ["O", 0.0685, 0.2341, 0.8142], ["Ti", 0.6241, 0.8195, 0.7326], ["Ti", 0.7808, 0.0959, 0.8969], ["O", 0.9269, 0.4306, 0.595], ["O", 0.2174, 0.2157, 0.4803], ["O", 0.6184, 0.6269, 0.9765], ["O", 0.8765, 0.8767, 0.9855], ["Al", 0.8779, 0.3813, 0.9275], ["Al", 0.4871, 0.1632, 0.9022], ["Ti", 0.3321, 0.9361, 0.8439], ["O", 0.3067, 0.578, 0.5397], ["O", 0.2751, 0.9634, 0.9615], ["Al", 0.9055, 0.4741, 0.7723], ["O", 0.3105, 0.6455, 0.8014], ["O", 0.7015, 0.712, 0.8782], ["O", 0.1622, 0.6265, 0.8716], ["O", 0.9243, 0.0512, 0.8697], ["Al", 0.1805, 0.5606, 0.8232], ["O", 0.3942, 0.3876, 0.6804], ["O", 0.7082, 0.4651, 0.8749], ["Al", 0.12, 0.3533, 0.7803], ["Ti", 0.8381, 0.8029, 0.6475], ["O", 0.9298, 0.8739, 0.5901], ["O", 0.461, 0.3977, 0.6005], ["Al", 0.3715, 0.895, 0.9268], ["O", 0.2962, 0.8266, 0.8815], ["Al", 0.3554, 0.9727, 0.6106], ["O", 0.479, 0.7423, 0.74], ["O", 0.1278, 0.0014, 0.7117], ["O", 0.722, 0.7509, 0.6891], ["Ti", 0.5992, 0.4436, 0.7701], ["O", 0.5715, 0.062, 0.7932], ["O", 0.7379, 0.4939, 0.5407], ["O", 0.8891, 0.6392, 0.6434], ["O", 0.9915, 0.2658, 0.5227]]}, "definitions": "The barrier for holes is the channel's valence edge less the insulator's, and that for electrons is the insulator's conduction edge less the channel's. By our own rule, the glass's valence edge passes over one filled level for every 20 anions, which in oxides usually puts it 0.2 to 0.7 eV under the highest, and with nitrogen can put it further. Its conduction edge passes over up to as many empty levels that are spread over fewer than ten atoms.", "notes_on_the_results": {"why_null": "Most of this design's stacks have no gap, so charge can cross their interfaces and pin the line-up. The mean barriers are left null, as are those of each stack with no gap."}, "run_times": ["r²SCAN and HSE06 on the channel's crystal in our DFT code (8 atoms): 26 s on 16 vCPUs (Intel Xeon).", "melt, quench and vibrations of the glass with PET-MAD, 6 runs (112 atoms): 2,667 to 2,996 s each on 4 vCPUs (AMD EPYC).", "r²SCAN relaxation of the glass in our DFT code, 6 runs (112 atoms): 187 to 575 s each on 16 vCPUs (AMD EPYC, Intel Xeon).", "levels of the glass in our DFT code, once with HSE06 and twice with dielectric-dependent PBE0, 6 runs (112 atoms): 313 to 1,207 s each on 16 vCPUs (AMD EPYC, Intel Xeon).", "melt and quench of the insulator on the channel with PET-MAD, 10 runs (230 atoms): 510 to 1,235 s each on 16 vCPUs (AMD EPYC, Intel Xeon).", "r²SCAN relaxation of the stack in our DFT code, 10 runs (230 atoms): 140 to 668 s each on 16 vCPUs (AMD EPYC, Intel Xeon)."]}